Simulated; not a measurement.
{"formula": "ScMg2Bi", "space_group": "P4/mmm", "property": "plasma frequency and Fermi velocity", "method": {"name": "r²SCAN", "program": "The DFT code and BoltzTraP2 26.3.1", "known_error": "In our tests on 28 metals, its plasma frequencies missed the measured ones by 13% in the median and were mostly too high, most of all in the magnets Fe and FeSn, at 1.7 and 2.6 times the measured."}, "notes": ["BoltzTraP2 interpolated the bands from 1320 irreducible k-points. The sums over the Fermi surface are at 300 K, without spin–orbit coupling. The plasma frequency is Drude's, unscreened. All electrons are taken to have one mean free path λ, which isn't calculated. Correlations that make electrons heavier are left out."], "values": {"plasma_frequency_eV": 5.24, "rms_fermi_velocity_1e5_m_per_s": 5.89, "resistivity_times_mean_free_path_1e-16_ohm_m2": 11.5, "lowest_plasma_frequency_eV": 5.01, "highest_plasma_frequency_eV": 5.36, "resistivity_times_mean_free_path_along_best_axis_1e-16_ohm_m2": 11.2, "resistivity_times_mean_free_path_along_worst_axis_1e-16_ohm_m2": 12.2}, "structure": {"cell": {"a": 4.431, "c": 4.751}, "sites": [["Sc", "1a", 0, 0, 0], ["Mg", "2e", 0, 0.5, 0.5], ["Bi", "1c", 0.5, 0.5, 0]], "relaxed_in": "r²SCAN", "starting_structure": "a calculated one from the Alexandria database"}, "ground_state": {"method": "r²SCAN", "program": "dft", "energy_above_hull_meV_per_atom": 147, "magnetic_order": "none"}, "notes_on_the_results": {"notes": ["The plasma frequency is 5.36 eV in the ab plane and 5.01 along c, with a root mean square of 5.24. On their own k-mesh, these sums have 0.71 states per eV and atom at the Fermi level.", "The resistivity times λ is 11.2 × 10⁻¹⁶ Ω m² in the ab plane and 12.2 along c, with a harmonic mean of 11.5."]}, "run_times": {"this_property": ["r²SCAN single point with band energies, 6 runs (4 atoms, 490 k-points): from 6 s (bands at 90 k-points) to 16 s (bands at 320 k-points) on 4 vCPUs, summing to 62 s.", "r²SCAN single point with band energies (4 atoms, 490 k-points, bands at 1,320 k-points): 8 s on 16 vCPUs (Intel Xeon).", "BoltzTraP2, band interpolation and Boltzmann transport, 4 runs (4 atoms, 3 bands): from 7 s (90 irreducible k-points) to 16 s (1,320 irreducible k-points) on 4 vCPUs (Intel Xeon), summing to 38 s.", "Together these used 8.8 vCPU-minutes."]}}